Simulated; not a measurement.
{"formula": "MgRhIr2", "space_group": "Imma", "property": "plasma frequency and Fermi velocity", "method": {"name": "r²SCAN", "program": "The DFT code and BoltzTraP2 26.3.1", "known_error": "In our tests on 28 metals, its plasma frequencies missed the measured ones by 13% in the median and were mostly too high, most of all in the magnets Fe and FeSn, at 1.7 and 2.6 times the measured."}, "notes": ["BoltzTraP2 interpolated the bands from 5832 irreducible k-points. The sums over the Fermi surface are at 300 K, without spin–orbit coupling. The plasma frequency is Drude's, unscreened. All electrons are taken to have one mean free path λ, which isn't calculated. Correlations that make electrons heavier are left out."], "structure": {"cell": {"a": 5.482, "b": 7.641, "c": 5.465}, "sites": [["Mg", "4c", 0.25, 0.25, 0.25], ["Rh", "4a", 0, 0, 0], ["Ir", "4b", 0, 0, 0.5], ["Ir", "4d", 0.25, 0.25, 0.75]], "relaxed_in": "r²SCAN", "starting_structure": "a calculated one from the Alexandria database"}, "values": {"plasma_frequency_eV": 6.48, "rms_fermi_velocity_1e5_m_per_s": 5.61, "resistivity_times_mean_free_path_1e-16_ohm_m2": 7.09, "lowest_plasma_frequency_eV": 5.71, "highest_plasma_frequency_eV": 7.67, "resistivity_times_mean_free_path_along_best_axis_1e-16_ohm_m2": 5.43, "resistivity_times_mean_free_path_along_worst_axis_1e-16_ohm_m2": 8.56}, "ground_state": {"method": "r²SCAN", "program": "dft", "energy_above_hull_meV_per_atom": 50, "magnetic_order": "none"}, "notes_on_the_results": {"notes": ["The plasma frequency is 7.67 eV along a, 5.89 along b and 5.71 along c, with a root mean square of 6.48. On their own k-mesh, these sums have 0.73 states per eV and atom at the Fermi level.", "The resistivity times λ is 5.43 × 10⁻¹⁶ Ω m² along a, 8.17 along c and 8.56 along b, with a harmonic mean of 7.09.", "The remaining notes are on the crystal's structure and ground state.", "The crystal lies 50 meV per atom above another structure of this formula, one from OQMD in space group Imm2."]}, "run_times": {"this_property": ["r²SCAN single point with band energies (8 atoms, 7×7×7 k-mesh, bands at 125 k-points): 32 s on 4 vCPUs (Intel Xeon).", "r²SCAN single point with band energies, 13 runs (8 atoms, 7×7×7 k-mesh): from 8 s (bands at 320 k-points) to 81 s (bands at 1,166 k-points) on 16 vCPUs, summing to 5.4 min.", "BoltzTraP2, band interpolation and Boltzmann transport, 4 runs (8 atoms, 11 bands): from 12 s (125 irreducible k-points) to 33 s (1,963 irreducible k-points) on 4 vCPUs (AMD EPYC), summing to 71 s.", "BoltzTraP2, band interpolation and Boltzmann transport (8 atoms, 11 bands, 5,832 irreducible k-points): 1.9 min on 32 vCPUs (AMD EPYC).", "Together these used 2.6 vCPU-hours."]}}